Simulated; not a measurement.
{"formula": "SnSeS", "space_group": "P6_3mc", "property": "spin–orbit splittings at the band edges", "method": {"name": "r²SCAN with spin–orbit coupling", "program": "dft", "known_error": "In our tests on 11 semiconductors with no atom heavier than tellurium, r²SCAN's split-off energies were typically 5% under the measured ones (in Carrier and Wei, arXiv:cond-mat/0403409), while its gaps are usually too narrow, and its spin splittings have had only one test against measurement (Sakano et al., arXiv:1205.3005)."}, "notes": ["The bands, and so the gap, were made self-consistent with spin–orbit coupling, with no atom moved.", "The remaining notes are on the crystal's structure and ground state.", "With spin–orbit coupling a gap in r²SCAN+rVV10 is usually too narrow, so it needn't be nearer the real one than the gap without."], "caution": "The crystal's structure or ground state is in some doubt; see the notes after the results.", "values": {"r²SCAN_gap_without_the_coupling_eV": 1.05, "r²SCAN_gap_with_the_coupling_eV": 0.94, "valence_top_at": "Γ", "conduction_bottom_at": "M", "valence_spin_splitting_meV": 0, "valence_spin_splitting_coefficient_α_eV_Å": "under 0.05", "conduction_spin_splitting_meV": 0, "conduction_spin_splitting_coefficient_α_eV_Å": 0.14}, "measured": ["Measured on SnSSe (alloy, P-3m1): band gap 1.59 eV (nanostructure, diffuse reflectance)."], "structure": {"cell": {"a": 3.743, "c": 12.249}, "sites": [["Sn", "2b", "1/3", "2/3", 0], ["Se", "2b", "1/3", "2/3", 0.3701], ["S", "2a", 0, 0, 0.1184]], "relaxed_in": "r²SCAN+rVV10", "starting_structure": "a calculated one from the Open Quantum Materials Database"}, "ground_state": {"method": "r²SCAN+rVV10", "program": "dft", "energy_above_hull_meV_per_atom": 15, "magnetic_order": "none"}, "notes_on_the_results": {"notes": ["Without the coupling, neither edge is a threefold level that lies clear of the other bands, so no split-off energy is given.", "Spins at the valence edge: the band's two branches lie within 1 meV of each other. Near Γ they have no splitting that is linear in k, or one with a coefficient under 0.05 eV Å.", "Spins at the conduction edge: the band's two branches lie within 1 meV of each other. Near M they part by 2αk, with a linear coefficient α of 0.14 eV Å along [2 1 0], 0.07 along [0 1 0], and next to nothing at right angles to both. The spins turn the opposite way to k as k goes round the point, in Dresselhaus's pattern. Their component along any one axis makes up at most 77% of their squared length, with each direction of k weighted by its splitting squared. The points that are equivalent to it, or nearly, have other axes, and over them all the share is 50%. Rashba's pattern makes up 8% of the spins' squared length, with the same weights.", "The remaining notes are on the crystal's structure and ground state.", "Another structure of this formula, one from OQMD in space group Pmn2_1, lies 10 meV per atom below the crystal.", "At its size, the gap in r²SCAN+rVV10 is typically 20 to 40% too narrow, by our tests, and can be under half the real one."]}, "run_times": {"this_property": ["r²SCAN single point, 2 runs (6 atoms): 4 s (72 k-points) and 6 s (300 k-points) on 4 vCPUs (AMD EPYC).", "r²SCAN single point with band energies, 3 runs (6 atoms, 72 k-points): from 5 s (bands at 10 k-points) to 8 s (bands at 64 k-points) on 4 vCPUs (AMD EPYC), summing to 19 s.", "r²SCAN+SOC single point with band energies (6 atoms, 72 k-points, with a search for the band edges over many further k-points): 13 s on 16 vCPUs (AMD EPYC).", "Together these used 5.4 vCPU-minutes."]}}